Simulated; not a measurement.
{"formula": "Na2C2O4N8·3H2O", "space_group": "C2", "property": "elastic stiffness", "method": {"name": "r²SCAN, from the stresses under strains of about 1% with the atoms relaxed, at 0 K", "program": "dft", "known_error": "In our tests of r²SCAN on semiconductors and insulators without moments, the bulk modulus was typically 6% from the measured one (167 crystals), and the shear modulus 4%, mostly too high (57)."}, "notes": ["The constants are the independent ones, in Voigt's notation, with x along a and y in the plane of a and b.", "The first three moduli are a polycrystal's, as Hill's means of Reuss's and Voigt's bounds, and they give the sound speeds and the Debye temperature. The hydrostatic bulk modulus is a single crystal's, in the limit of zero pressure. The minimum conductivity is Cahill's estimate of what vibrations alone would carry in the same solid fully disordered, at high temperature, and isn't the crystal's.", "Cahill's estimate counts every atom, as if the stiff vibrations within a molecule carried heat like the rest, so it may be far too high.", "An elastically stable crystal can still have unstable vibrations.", "The remaining notes are on the crystal's structure and ground state.", "The gap in r²SCAN is typically 20 to 30% too narrow, by our tests."], "caution": "Some of these results are doubtful; see the notes after them.", "values": {"bulk_modulus_GPa": 24.5, "shear_modulus_GPa": 9.4, "young_modulus_GPa": 25.0, "poisson_ratio": 0.33, "elastically_stable": true, "elastic_constants_GPa": {"C11": 49.3, "C12": 22.2, "C13": 18.4, "C22": 65.1, "C23": 12.5, "C33": 24.8, "C44": 4.3, "C55": 8.9, "C66": 16.4, "C15": -8.9, "C25": -3.7, "C35": 0.1, "C46": -3.1}, "density_g_per_cm3": 1.93, "hydrostatic_bulk_modulus_GPa": 21.8, "bulk_modulus_bounds_GPa": [21.8, 27.3], "shear_modulus_bounds_GPa": [7.1, 11.7], "universal_anisotropy_index": 3.4, "bulk_over_shear_modulus": 2.61, "young_moduli_along_x_y_z_GPa": [25.1, 54.1, 16.0], "linear_compressibilities_along_x_y_z_per_TPa": [6.96, 7.53, 31.3], "longitudinal_sound_speed_km_per_s": 4.39, "transverse_sound_speed_km_per_s": 2.21, "mean_sound_speed_km_per_s": 2.48, "debye_temperature_K": 338, "minimum_lattice_thermal_conductivity_W_per_m_K": 1.0}, "structure": {"cell": {"a": 8.803, "b": 12.433, "c": 6.102, "beta": 129.2}, "sites": [["Na", "4c", 0.2286, 0, 0.5855], ["C", "4c", 0.1064, 0.2753, 0.4206], ["O", "2a", 0, 0.5868, 0], ["O", "4c", 0.0937, 0.9613, 0.8202], ["O", "4c", 0.1599, 0.7394, 0.8611], ["O", "4c", 0.2474, 0.1152, 0.2826], ["N", "4c", 0.0524, 0.3721, 0.4602], ["N", "4c", 0.0564, 0.1808, 0.4633], ["N", "4c", 0.2097, 0.2928, 0.3265], ["N", "4c", 0.2353, 0.7123, 0.7481], ["H", "4c", 0.0571, 0.6347, 0.9425], ["H", "4c", 0.1342, 0.8866, 0.8726], ["H", "4c", 0.1565, 1.0028, 0.9919]], "relaxed_in": "r²SCAN", "starting_structure": "a measured one from the Crystallography Open Database"}, "ground_state": {"method": "r²SCAN", "program": "dft", "energy_above_hull_meV_per_atom": 477, "magnetic_order": "none"}, "notes_on_the_results": {"notes": ["The crystal is so anisotropic that its polycrystal's shear modulus, and what follows from that, is only a rough guide."]}, "run_times": {"this_property": ["r²SCAN relaxation in a fixed cell for the elastic constants, 9 runs (25 atoms, 75 k-points): from 13 s (2 steps) to 57 s (10 steps) on 16 vCPUs, summing to 5.5 min."]}}